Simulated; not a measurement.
{"formula": "RhPt2Zn8", "space_group": "Immm", "property": "Bader charges", "method": {"name": "r²SCAN, with Bader's analysis of the density", "program": "our DFT code", "known_error": "In our tests on over 100 crystals, our DFT code's and VASP's mean charges of an element differed by 0.01 e in the median, and by about 0.3 e at most, in perchlorates, where our DFT code's match a calculation with all the electrons."}, "notes": ["Sites are numbered by element in the order of the structure's list, and are given only where an element's atoms differ by 0.05 e or more.", "A Bader charge is not an oxidation state: in a salt it's usually smaller, and in an alloy it also counts how the atoms share the space.", "Our own script averages the atoms' charges, and gives any maximum of the density on a bond between two like atoms of a non-metal or metalloid to those atoms.", "Electrons between the atoms, as in an electride, count as an atom's unless the density has a maximum there.", "The values leave out spin–orbit coupling."], "structure": {"cell": {"a": 4.131, "b": 6.857, "c": 11.157}, "sites": [["Rh", "2a", 0, 0, 0], ["Pt", "4i", 0, 0, 0.2937], ["Zn", "4h", 0, 0.1954, 0.5], ["Zn", "4j", 0.5, 0, 0.1455], ["Zn", "8l", 0, 0.2926, 0.1444]], "relaxed_in": "r²SCAN", "starting_structure": "a calculated one from the Alexandria database"}, "values": {"mean_charges_e": {"Rh": -0.74, "Pt": -1.14, "Zn": 0.38}, "charges_of_unlike_sites_e": {"Zn1": 0.3, "Zn2": 0.42, "Zn3": 0.4}, "mean_basin_volumes_Å3": {"Rh": 17.8, "Pt": 20.7, "Zn": 12.4}}, "ground_state": {"method": "r²SCAN", "program": "our DFT code", "energy_above_hull_meV_per_atom": 18, "magnetic_order": "none"}, "run_times": {"this_property": ["Our DFT code, r²SCAN single point with Bader charges (11 atoms, 576 k-points): 38 s on 4 vCPUs (AMD EPYC)."]}}